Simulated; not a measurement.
{"formula": "Mg4Rh", "space_group": "Pbam", "property": "relaxed structure and formation energy", "method": {"name": "r²SCAN", "program": "dft", "known_error": "On alloys and other crystals with few anions or none in our tests, it missed measured formation enthalpies by 0.05 eV per atom and volumes by 1.5% on average. Its competing phases and elements may have used any of our builds. Put on one zero, their energies agreed within 0.13 meV per atom in nine of ten, but about one magnetic run in fifty ended in another state."}, "notes": ["A learned potential took the relaxation's first steps, and DFT finished it. No distortion of lower symmetry was looked for, except any that an order of spins or orbitals brings, so the crystal may be unstable against one.", "The hull is built from a list of measured and predicted phases of these elements, in the same method. Most of those were relaxed by a learned potential and then loosely by DFT, which in a few left the potential's cell as it was.", "In our tests the cohesive energies of 22 transition metals missed by 0.4 eV per atom on average, and a compound carries its elements' errors in proportion.", "The states at the Fermi level are averaged over about 0.1 eV.", "A label such as Mg1 counts that element's sites, in the structure's order.", "The formation energy is relative to hcp Mg and fcc Rh."], "structure": {"cell": {"a": 5.496, "b": 7.928, "c": 4.617}, "sites": [["Mg", "4g", 0.0882, 0.3268, 0], ["Mg", "4h", 0.2288, 0.0809, 0.5], ["Rh", "2a", 0, 0, 0]], "relaxed_in": "r²SCAN", "before_relaxation": {"source": "a calculated one from the Alexandria database", "space_group": "Pbam", "cell": {"a": 5.576, "b": 7.966, "c": 4.634}, "sites": [["Mg", "4g", 0.0896, 0.3262, 0], ["Mg", "4h", 0.2311, 0.0763, 0.5], ["Rh", "2a", 0, 0, 0]]}}, "values": {"formation_energy_eV_per_atom": -0.187, "energy_above_hull_meV_per_atom": 105, "cohesive_energy_eV_per_atom": 2.64, "band_gap_eV": 0.0, "states_at_fermi_level_per_eV_per_atom": 0.4, "unenhanced_sommerfeld_coefficient_mJ_per_K2_per_mol_of_atoms": 0.94, "density_g_per_cm3": 3.3, "volume_Å3_per_atom": 20.11, "magnetic_order": "none", "dimensions_of_bonding": 3, "is_polar": false, "nearest_neighbours_Å": {"Mg–Rh": 2.64}, "neighbours": {"Mg1": "2 Rh at 2.64 and 2.65 Å (132° apart) and 9 Mg at 2.91 to 3.22 Å", "Mg2": "2 Rh at 2.71 Å and 8 Mg at 2.82 to 3.24 Å", "Rh": "8 Mg (2 at 2.64, 2 at 2.65 and 4 at 2.71 Å) [cube]"}, "lowest_mixture_of_other_formulas": [{"formula": "Mg44Rh7", "space_group": "F-43m", "share_of_atoms": 0.68, "formation_energy_eV_per_atom": -0.228, "structure_is_from": "the Materials Project"}, {"formula": "Mg2Rh", "space_group": "I4/mmm", "share_of_atoms": 0.32, "formation_energy_eV_per_atom": -0.429, "structure_is_from": "the Materials Project"}], "energy_above_that_mixture_meV_per_atom": 105}, "notes_on_the_results": {"notes": ["Another structure of this formula, one from Alexandria in space group I4/m, lies 95 meV per atom below the crystal. That structure has a formation energy of −0.282 eV per atom and 19.0 Å³ per atom, and is listed with 5 atoms in its primitive cell. On its own mesh of k-points, that structure's gap is zero in r²SCAN.", "No lower state came from starting with parallel or opposed spins."]}, "run_times": {"relaxation_and_ground_state": ["The learned potential PET-MAD, first guess at the structure, which DFT may not use (10 atoms): 11 s on 4 vCPUs (AMD EPYC).", "r²SCAN single point, 6 runs (10 atoms): from 15 s (192 k-points, light settings) to 29 s (450 k-points) on 4 vCPUs (Intel Xeon), summing to 2.2 min.", "r²SCAN single point, 5 runs (spin-polarised, light settings): from 8 s (10 atoms, 180 k-points) to 29 s (20 atoms, 96 k-points) on 16 vCPUs, summing to 81 s.", "r²SCAN relaxation, 2 runs (10 atoms): 13 s (180 k-points, 6 steps) and 19 s (450 k-points, 4 steps) on 16 vCPUs (Intel Xeon).", "r²SCAN single point with band energies (10 atoms, 224 k-points, bands at 204 k-points): 9 s on 16 vCPUs (Intel Xeon).", "Together these used 42 vCPU-minutes."]}}